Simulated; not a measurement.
{"formula": "CrN", "space_group": "Immm", "property": "altermagnetism and spin splitting", "method": {"name": "r²SCAN", "program": "dft", "known_error": "Its classing of a given order agreed with a second analysis for all 137 antiferromagnets in our tests, so it is as sure as the calculated order and structure."}, "notes": ["These values belong to the calculated collinear order, which may well not be the real one, and another order would have others.", "The remaining notes are on the crystal's structure and ground state.", "r²SCAN can choose the wrong magnetic order, or give one to a crystal that really has none."], "caution": "The crystal's structure or ground state is in some doubt; see the notes after the results.", "values": {"is_altermagnet": false, "largest_spin_moment_within_a_sphere_μB": 2.33}, "measured": ["Measured on CrN (phase not stated): ordered moment 2.4 μB (for Cr, 77 K).", "Measured on CrN (orthorhombic antiferromagnetic, Pnma): ordered moment 2.36 μB (for Cr, neutron diffraction).", "Measured on CrN (NaCl type): ordered moment 2.4 μB (for Cr, low temperature, neutron diffraction)."], "structure": {"cell": {"a": 2.881, "b": 2.978, "c": 4.138}, "sites": [["Cr", "2a", 0, 0, 0], ["N", "2c", 0.5, 0.5, 0]], "relaxed_in": "r²SCAN", "starting_structure": "a calculated one from the Materials Project"}, "ground_state": {"method": "r²SCAN", "program": "dft", "energy_above_hull_meV_per_atom": 0, "magnetic_order": "antiferromagnetic"}, "notes_on_the_results": {"notes": ["In the calculated order, spins are opposed in all of the Cr–Cr pairs at 2.88 Å and in half at 2.93 Å. The real crystal's pattern can be another.", "It isn't an altermagnet, since a translation takes one spin's atoms to the other's, which makes the two spins' bands the same at every k-point. None of the orders that were searched is one.", "The remaining notes are on the crystal's structure and ground state.", "The crystal's structure is within 0.1 Å of space group Fm-3m.", "The crystal's relaxation began in space group Pmmn with 4 atoms in the primitive cell, and ended within 0.03 Å of the higher symmetry of space group Immm.", "In its magnetic order, a distortion shifts atoms by up to 0.08 Å, which is averaged out in the structure that is given.", "Calculated moments can open a gap as narrow as this crystal's in one that is really a metal, as r²SCAN's do in TaSe₂, though a real gap may also be wider."]}}